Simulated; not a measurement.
{"material": "amorphous Zn₆₅W₂₀Ga₁₅ oxide", "nominal_atomic_percent": {"Ga": 6.06, "O": 59.6, "W": 8.08, "Zn": 26.26}, "how_its_cells_were_made": "The learned potential PET-MAD-S 1.6 cooled 6 melts of about 99 atoms (starting temperature 3200 to 4000 K) at 71 to 89 K/ps, with its pressure corrected to DFT's, to 45% of their starting temperature, and then to 300 K in a few ps. VASP, in r²SCAN+rVV10 without spin, then relaxed each glass's atoms and volume at 0 K. Springs kept the hot anions from pairing. So fast a quench leaves more disorder than a real glass has, and the composition may really crystallise or unmix.", "cell": "Number 3 of 6. One cell's values scatter about the glass's.", "atoms_in_the_cell": {"Ga": 6, "O": 59, "W": 8, "Zn": 26}, "structure": {"method": "A learned potential's quench, last relaxed in r²SCAN+rVV10 by our DFT code.", "cubic_cell_side_angstrom": 11.187, "positions_angstrom": {"Ga": [[1.59, 7.72, 5.71], [3.23, 0.71, 9.69], [7.67, 9.6, 6.1], [0.32, 5.02, 7.21], [8.58, 9.58, 3.05], [2.74, 7.67, 2.6]], "O": [[1.02, 1.47, 3.53], [4.27, 1.45, 11.1], [9.33, 8.83, 6.3], [9.62, 1.85, 2.99], [6.74, 4.94, 7.57], [7.97, 4.69, 2.13], [4.08, 1.82, 3.48], [7.91, 10.46, 4.48], [10.28, 5.14, 8.6], [9.04, 2.39, 8.75], [10.63, 8.27, 9.37], [2.16, 9.37, 2.46], [9.2, 6.93, 0.38], [5.38, 8.19, 8.99], [9.46, 10.61, 1.79], [0.62, 0.47, 1.08], [2.85, 7.24, 9.73], [5.04, 9.42, 3.81], [8.25, 4.23, 10.29], [10.87, 3.7, 6.17], [8.18, 2.92, 5.5], [3.29, 7.41, 6.32], [6.86, 1.67, 3.31], [2.65, 10.27, 10.3], [8.01, 7.16, 8.53], [0.51, 5.83, 10.8], [6.46, 8.21, 6.03], [4.63, 8.53, 0.98], [10.93, 10.37, 3.83], [0.34, 8.47, 0.86], [2.07, 4.86, 7.76], [6.02, 3.32, 10.77], [7.79, 1.19, 10.96], [9.59, 8.02, 3.28], [6.44, 2.04, 8.43], [3.81, 1.63, 8.05], [0.96, 9.25, 6.5], [2.34, 6.11, 1.72], [7.06, 9.51, 1.92], [5.54, 1.82, 5.96], [6.87, 7.09, 2.85], [2.48, 4.44, 4.02], [4.35, 7.05, 3.27], [2.57, 2.97, 1.28], [4.33, 10.46, 6.5], [5.59, 4.21, 4.3], [3.46, 4.28, 10.24], [6.93, 10.92, 7.17], [6.5, 6.59, 11.03], [10.65, 3.18, 0.53], [5.0, 10.83, 9.15], [1.34, 7.33, 3.93], [0.1, 6.69, 6.36], [7.64, 9.31, 10.39], [8.31, 5.87, 5.18], [1.79, 1.92, 9.66], [10.35, 5.06, 3.23], [9.82, 0.72, 6.03], [4.94, 4.17, 1.67]], "W": [[10.91, 0.6, 2.68], [7.54, 2.49, 9.8], [5.64, 8.41, 2.48], [10.78, 7.36, 10.88], [5.56, 2.38, 4.22], [5.24, 0.35, 7.55], [6.91, 7.8, 9.8], [4.14, 3.21, 0.34]], "Zn": [[1.88, 10.12, 0.78], [9.52, 4.29, 4.92], [1.03, 5.38, 3.24], [3.03, 6.55, 8.01], [10.36, 4.17, 10.21], [0.28, 8.7, 2.92], [10.73, 8.31, 7.53], [6.97, 6.51, 6.56], [9.62, 7.27, 5.15], [2.54, 5.94, 11.03], [4.63, 8.67, 5.67], [9.59, 3.61, 2.03], [8.01, 10.64, 0.51], [9.8, 2.32, 6.97], [2.36, 2.74, 3.3], [3.97, 5.16, 3.09], [8.48, 1.16, 4.66], [1.03, 2.22, 0.17], [3.88, 8.8, 10.15], [6.87, 4.83, 0.57], [2.64, 3.21, 8.47], [10.91, 10.48, 5.88], [8.4, 5.19, 8.49], [7.05, 5.35, 3.76], [6.83, 3.24, 6.8], [9.0, 6.4, 2.32]]}}, "density": {"method": "The volume that VASP's r²SCAN+rVV10 gave after the learned potential's quench.", "known_error": "It was 4% from the measured density (root mean square) in 45 oxide glasses and dense films.", "g_per_cm3": 5.38}, "thermal_conductivity": {"method": "Calculated by the harmonic theory of Allen and Feldman, in r²SCAN+rVV10 without spin, by our plane-wave PAW DFT code. That relaxed the cell's atoms again at its volume, to 0.003 eV/Å, and found its force constants by perturbation theory, at 500 eV and Γ. They were interpolated to 4×4×4 wavevectors, with the long-ranged forces of the Born charges. A mode's diffusivity sums its couplings to the others by the heat flux, and we gave that sum's delta function a Gaussian's standard deviation of 0.96 meV, which is four spacings of the lower half of the modes. The modes have Bose–Einstein statistics, and the structure is frozen at every temperature. Anharmonicity, the long free paths of sound waves, any electrons' heat and a film's interfaces are left out.", "known_error": "It usually reads low, and it failed its check on films. For about 55 bulk oxide glasses at room temperature, it gave a median 0.8 of the measured value, and 0.65 to 1.1 for eight in ten. About a quarter of those were measured as diffusivities, which we multiplied by our own heat capacities. For 19 oxide and nitride films the median was 0.8 too, but that range was 0.5 to 1.6, and it predicted the changes between one laboratory's films no better than assuming none. In–Zn and In–Ga–Zn oxides read 0.45 to 0.75, and no oxide of Hf or Zr could be checked. Other temperatures are nearly unchecked, and the cold values can be much lower still, as Si₃N₄'s was at 100 K.", "at_300_k_w_per_m_k": 0.557, "along_x_y_and_z_at_300_k_w_per_m_k": [0.566, 0.567, 0.537], "by_temperature_w_per_m_k": {"100 K": 0.36, "150 K": 0.445, "200 K": 0.497, "250 K": 0.532, "300 K": 0.557, "400 K": 0.587, "500 K": 0.605, "600 K": 0.615}}, "dielectric_response": {"method": "Perturbation theory in r²SCAN+rVV10 by our DFT code, on a shifted 2×2×2 mesh, with the ions' part from the harmonic modes at Γ. One soft mode can dominate that part in a cell.", "known_error": "These weren't themselves checked against measurements. In 356 oxide cells both constants were a median 2% above those of a method in VASP, whose static constant erred by about 25% against measured oxides. That one was 1.6 to 1.8 times too high for five of nine films with much La or Zr, and only 0.4 to 0.6 of the four highest measured constants, those of Nb₂O₅, SrTa₂O₆, LaLuO₃ and a bismuth borate.", "electronic_dielectric_constant": 3.54, "static_dielectric_constant": 10.7, "mean_born_charges_e": {"Ga": 2.83, "O": -1.88, "W": 4.9, "Zn": 2.1}}, "run_times": ["r²SCAN+rVV10 relaxation, perturbation theory with a field and Allen–Feldman sums in our DFT code (99 atoms): 844 s on 16 vCPUs (AMD EPYC)."]}